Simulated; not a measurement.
{"formula": "Ti6Bi2As", "space_group": "P-62m", "property": "surface energy and work function", "of": {"face": "(1 0 -1 0)", "termination": "Ti, with Bi at 0.23 Å beneath it as cut"}, "method": {"name": "r²SCAN on a slab", "program": "dft", "known_error": "In our r²SCAN tests, work functions were 0.2 eV too low on average and up to 0.7 (37 faces of 16 crystals), and five elements' mean surface energies within 21% of measurement; compounds' are untested."}, "notes": ["The surface stress is rough: in our test on one face of a metal, it went from 0.8 to 1.9 N/m with the mesh and the thickness.", "The cut breaks 22.5 Ti–Bi (2.83 to 2.95 Å) and 15.0 Ti–Ti (3.39 Å) bonds per nm², for the two new faces together.", "The slab is bare and stoichiometric. A learned potential (PET-OMat) chose its cut and starting positions, from which r²SCAN relaxed it. A reconstruction may have been missed, and no other thickness was tried.", "The values leave out spin–orbit coupling."], "structure": {"cell": {"a": 7.265, "c": 3.674}, "sites": [["Ti", "3f", 0.2388, 0, 0], ["Ti", "3g", 0.6308, 0, 0.5], ["Bi", "2c", "1/3", "2/3", 0], ["As", "1b", 0, 0, 0.5]], "relaxed_in": "r²SCAN", "starting_structure": "a calculated one from the Alexandria database", "slab": {"atoms": 18, "thickness_A": 12.6, "surface_cell": {"a": 3.67, "b": 7.26, "gamma": 90.0}}}, "values": {"surface_energy_J_per_m2": 1.2, "work_function_eV": 3.94, "tensile_surface_stress_averaged_over_directions_N_per_m": 1.5, "outer_atoms_move_out_from_slab_middle_A": {"Ti": -0.25}}, "ground_state": {"method": "r²SCAN", "program": "dft", "energy_above_hull_meV_per_atom": 30, "magnetic_order": "none"}, "run_times": {"this_property": ["The learned potential PET-OMat, first guess at the structure, which DFT may not use (9 atoms): 10 s on 4 vCPUs (AMD EPYC).", "The learned potential PET-OMat, screening and relaxations of candidate slabs, 3 runs (at most 112 atoms): from 32 s (1 face) to 2.8 min (10 faces) on 16 vCPUs, summing to 4.2 min.", "r²SCAN relaxation in a fixed cell, 3 runs (cell with vacuum): from 28 s (27 atoms, 25 k-points, 4 steps) to 70 s (27 atoms, 30 k-points, 6 steps) on 16 vCPUs (Intel Xeon), summing to 2.4 min.", "r²SCAN single point, 3 runs (cell with vacuum): from 34 s (18 atoms, 120 k-points) to 69 s (27 atoms, 64 k-points) on 16 vCPUs (Intel Xeon), summing to 2.6 min.", "r²SCAN single point, 3 runs (9 atoms): from 40 s (1,152 k-points) to 2.2 min (1,350 k-points) on 4 vCPUs (Intel Xeon), summing to 5.1 min.", "Together these used 2.8 vCPU-hours.", "These runs were for 3 cuts of its faces together."]}}